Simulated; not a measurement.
{"formula": "Li4NH", "space_group": "I4_1/a", "property": "Bader charges", "method": {"name": "r²SCAN, with Bader's analysis of the density", "program": "our DFT code", "known_error": "In our tests on over 100 crystals, our DFT code's and VASP's mean charges of an element differed by 0.01 e in the median, and by about 0.3 e at most, in perchlorates, where our DFT code's match a calculation with all the electrons."}, "notes": ["A Bader charge is not an oxidation state: in a salt it's usually smaller, and in an alloy it also counts how the atoms share the space.", "Our own script averages the atoms' charges, and gives any maximum of the density on a bond between two like atoms of a non-metal or metalloid to those atoms.", "The remaining notes are on the crystal's structure and ground state.", "The gap in r²SCAN is typically 20 to 30% too narrow, by our tests."], "structure": {"origin_choice": 2, "cell": {"a": 4.831, "c": 9.832}, "sites": [["Li", "16f", 0.1922, 0.0441, 0.2824], ["N", "4a", 0, 0.25, 0.125], ["H", "4b", 0, 0.25, 0.625]], "relaxed_in": "r²SCAN", "starting_structure": "a measured one from the Crystallography Open Database"}, "values": {"mean_charges_e": {"Li": 0.85, "N": -2.47, "H": -0.93}, "mean_basin_volumes_Å3": {"Li": 3.4, "N": 27.1, "H": 16.6}}, "ground_state": {"method": "r²SCAN", "program": "our DFT code", "energy_above_hull_meV_per_atom": 0, "magnetic_order": "none"}, "run_times": {"this_property": ["Our DFT code, r²SCAN single point with Bader charges (12 atoms, 432 k-points): 8 s on 4 vCPUs (AMD EPYC)."]}}